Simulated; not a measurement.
{"formula": "Ba2BiRuO6", "space_group": "Fm-3m", "property": "lattice thermal conductivity", "of": {"temperature_K": 300}, "method": {"name": "harmonic phonons by finite displacements in r²SCAN", "program": "Our DFT code for the forces and phonopy 4.13 for the interpolation, with our own scripts for the force constants and sums", "known_error": "In our tests of r²SCAN, 11 of 136 crystals with a measured structure had an imaginary mode, and in 7 crystals whose lowest mode was at 20i to 73i cm⁻¹, VASP's lay within 9 cm⁻¹ of it."}, "notes": ["Its magnetic state has less symmetry than its space group, as has any distortion that comes with it, which can split modes, and where it makes two kinds of one named point, the softer is listed.", "The vibrations are calculated without spin–orbit coupling, which can shift them with such heavy atoms.", "The remaining notes are on the crystal's structure and ground state.", "With spin–orbit coupling a gap in r²SCAN is usually too narrow, so it needn't be nearer the real one than the gap without.", "The magnetic orders were compared without spin–orbit coupling, which is strong on Ru, and can change which is lowest.", "r²SCAN can choose the wrong magnetic order, or give one to a crystal that really has none."], "caution": "Some of these results are doubtful; see the notes after them.", "structure": {"cell": {"a": 8.487}, "sites": [["Ba", "8c", 0.25, 0.25, 0.25], ["Bi", "4a", 0, 0, 0], ["Ru", "4b", 0.5, 0.5, 0.5], ["O", "24e", 0.2691, 0, 0]], "relaxed_in": "r²SCAN", "starting_structure": "a calculated one from the Alexandria database"}, "values": {"conductivity_W_per_m_K": null}, "ground_state": {"method": "r²SCAN", "program": "our DFT code", "energy_above_hull_meV_per_atom": 0, "magnetic_order": "antiferromagnetic"}, "notes_on_the_results": {"notes": ["No conductivity was calculated, since the Boltzmann equation needs every phonon to be real.", "There are imaginary modes at 3 of the 4 wavevectors that were calculated. The lowest calculated mode is 87i cm⁻¹ at Γ. It has 100% of its kinetic energy on O. O moves furthest. So the crystal would distort at 0 K, unless zero-point motion prevents it. Heat can make such a structure stable, which harmonic phonons can't show.", "The remaining notes are on the crystal's structure and ground state.", "Without a U, the gap in r²SCAN of a compound with moments on an open d shell can be several times too narrow."]}, "run_times": {"this_property": ["Our DFT code, r²SCAN single point, 30 runs (spin-polarised): from 19 s (20 atoms, 256 k-points) to 2.6 min (40 atoms, 128 k-points) on 16 vCPUs, summing to 39 min.", "Our DFT code, PBEsol+U single point, 2 runs (20 atoms, spin-polarised): 13 s (36 k-points) and 25 s (150 k-points) on 4 vCPUs (AMD EPYC).", "Our DFT code, PBEsol+U single point (20 atoms, 256 k-points, spin-polarised): 12 s on 16 vCPUs (AMD EPYC).", "Our DFT code, PBEsol+U relaxation (20 atoms, 36 k-points, spin-polarised, 5 steps): 21 s on 4 vCPUs (AMD EPYC).", "Our DFT code, PBEsol+U relaxation (20 atoms, 64 k-points, spin-polarised, 3 steps): 12 s on 16 vCPUs (AMD EPYC).", "Our DFT code, PBEsol+U single point with band energies, 2 runs (20 atoms, 150 k-points, spin-polarised): 16 s (bands at 15 k-points) and 21 s (bands at 68 k-points) on 16 vCPUs (AMD EPYC).", "Our DFT code, PBEsol+U DFPT permittivity and Born charges with their ground state (20 atoms, 150 k-points, further k-points of its own for the field's response, spin-polarised): 3.0 min on 16 vCPUs (AMD EPYC).", "phonopy, phonon spectrum and thermal properties from given force constants (10 atoms): 3 s on 4 vCPUs (AMD EPYC).", "phonopy, phonon density of states from given force constants (10 atoms): 2 s on 4 vCPUs (AMD EPYC).", "Together these used 12 vCPU-hours."]}}